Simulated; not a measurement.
{"formula": "Sr3Ca2LaTe6", "space_group": "C2/m", "property": "electric field gradients and quadrupole couplings", "method": {"name": "r²SCAN+rVV10", "program": "dft", "known_error": "In our tests on 74 crystals, 83 quadrupole couplings of various elements lay typically 10% from the measured ones, and within 25% four times in five, though small ones can be far off."}, "notes": ["Spin–orbit coupling is left out, which can move the gradients at and beside Te. In our tests it moved some heavy elements' by next to nothing, and Bi's in Bi₂Se₃ by over half."], "caution": "Some of these results are doubtful; see the notes after them.", "values": {"sites": null}, "structure": {"cell": {"a": 20.112, "b": 4.593, "c": 9.24, "beta": 103.44}, "sites": [["Sr", "2a", 0, 0, 0], ["Sr", "4i", 0.3337, 0, 0.6691], ["Ca", "4i", 0.3321, 0, 0.164], ["La", "2c", 0, 0, 0.5], ["Te", "4i", 0.1654, 0, 0.591], ["Te", "4i", 0.1692, 0, 0.0759], ["Te", "4i", 0.4967, 0, 0.2512]], "relaxed_in": "r²SCAN+rVV10", "starting_structure": "a calculated one from the Alexandria database"}, "ground_state": {"method": "r²SCAN+rVV10", "program": "dft", "energy_above_hull_meV_per_atom": 28, "magnetic_order": "none"}, "notes_on_the_results": {"notes": ["The gradients are for atoms at rest. Vzz is the tensor's principal value of largest size, in 10²¹ V/m², and η its asymmetry. C_Q is the size of eQVzz/h, for ¹³⁹La, which has spin 7/2 and Q = +206 mb (Stone, IAEA, INDC(NDS)-0833, 2021). A site's number counts its element's sites in the structure's order. None is given as a value, since a gradient at La didn't settle.", "The gradient at La didn't settle, since its Vzz of about +0.76 changes by 0.53 on a coarser mesh of k-points.", "Vzz at other sites: Sr1 −0.39, Sr2 −0.41, Ca −0.10 (with η = 0.87, so of unsure sign), Te1 −1.55, Te2 −0.34, Te3 +1.73. Vzz at Sr1 is unsure, since it changes much with the k-points.", "At another element's site that isn't called unsure, a coarser mesh of k-points may change the gradient by up to a quarter, or by 0.04 × 10²¹ V/m² where it is small.", "The remaining notes are on the crystal's structure and ground state.", "The ground state's Fermi level lies about 0.7 eV above a gap of about 1.5 eV, with 1 electron between them for every 12 atoms."]}, "run_times": {"this_property": ["r²SCAN+rVV10 single point with electric field gradients, 2 runs (12 atoms): 20 s (240 k-points) and 34 s (525 k-points) on 16 vCPUs (AMD EPYC)."]}}